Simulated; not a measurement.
{"formula": "Ag7PS6", "space_group": "P2_13", "property": "point defect", "of": {"defect": "S vacancy", "site": ["S", "4a", 0.9655, 0.9655, 0.9655]}, "method": {"name": "HSE06 supercell at one k-point, with the atoms held where r²SCAN left them after a search in PBEsol, and corrected for its size", "program": "VASP 6.6.1, with our DFT code for the band gap and the permittivities, and pydefect 0.10.1 for the correction", "known_error": "Seven anion vacancies' levels were 0.5 eV from measured ones on average."}, "notes": ["Only the nearest neighbours are listed, so longer bonds may be left out.", "The remaining notes are on the crystal's structure and ground state.", "r²SCAN puts Cu's and Ag's filled d levels too high, so such a compound's gap is typically 0.6 to 1.1 eV too narrow, and can close."], "caution": "Some of these results are doubtful; see the notes after them.", "structure": {"cell": {"a": 10.433}, "sites": [["Ag", "4a", 0.0983, 0.0983, 0.0983], ["Ag", "12b", 0.016, 0.3499, 0.3226], ["Ag", "12b", 0.0265, 0.762, 0.7608], ["P", "4a", 0.4982, 0.4982, 0.4982], ["S", "4a", 0.2317, 0.2317, 0.2317], ["S", "4a", 0.6132, 0.6132, 0.6132], ["S", "4a", 0.9655, 0.9655, 0.9655], ["S", "12b", 0.1065, 0.6219, 0.1153]], "relaxed_in": "r²SCAN", "starting_structure": "a calculated one from the Materials Project"}, "values": {"host_band_gap_eV": 1.97, "stable_charges": [2, 0], "transition_levels": [{"charges": "+2/0", "above_valence_band_eV": 0.8, "below_conduction_band_eV": 1.16}]}, "ground_state": {"method": "r²SCAN", "program": "our DFT code", "energy_above_hull_meV_per_atom": 0, "magnetic_order": "none"}, "notes_on_the_results": {"notes": ["Charges from +2 to −2 were calculated, in a supercell of 56 atoms whose images lie 10.4 Å apart. There, at one mean-value k-point, away from Γ, VASP relaxed 14 defect structures with PBEsol, and then, with r²SCAN, the best at each charge that the defect held. A relaxation stops, often at its first step in the second functional, once it is predicted to gain under 4 meV more in the first or 8 meV in the second, and that gain is counted. One that runs out of steps may have up to 50 meV left. The size correction (after Kumagai and Oba) uses a static permittivity of 15.8. Of two sites it is on the one that is lowest at a charge of +2, by 0.71 eV in PBEsol. Its other charges were started only there, and on another site its levels may differ. Of the four sites that S has, only three were calculated.", "VASP then ran HSE06 on five of the defect's structures and on the perfect cell, with the atoms held. Those are the states that were stable in r²SCAN or might become so, and the hybrid hasn't tested any other charge. The valence-band top is the perfect cell's highest level, moved by r²SCAN's step from its k-point to the true top, and the gap of 2.0 eV is HSE06's by our DFT code.", "As the Fermi level rises through the gap, the defect's charge goes from +2 to 0. (+2/0) lies 0.80 eV above the valence-band top and 1.16 eV below the conduction-band bottom. It takes more than one electron at once (negative U), and there the charge +1 lies 0.59 eV higher. No negative state was found to be stable in the gap (though the crossing (0/−2) lies only 0.19 eV inside the conduction band).", "Counting from the valence-band top, the study from r²SCAN's energies, in the same gap, has (+2/0) at 0.60 eV.", "At a charge of +2, one Ag atom nearby moves 1.3 Å, and then has 3 S at 2.48 to 2.73 Å, while 3 other Ag atoms move 1.0 to 1.1 Å away from the site. At a charge of 0, one Ag atom nearby moves 1.5 Å towards the site, and then has 2 S at 2.73 to 3.24 Å and 7 Ag at 2.75 to 3.03 Å, while 2 other Ag atoms move 1.0 to 1.1 Å towards the site.", "At a charge of 0, −1 and −2 at least one starting structure didn't settle, or rearranged the whole cell, and is left out. It didn't settle on every site, so a lower one may have been missed."]}, "run_times": {"this_property": ["Our DFT code, r²SCAN single point (56 atoms, 3×3×3 k-mesh): 22 s on 16 vCPUs (AMD EPYC).", "Our DFT code, HSE06 single point with band energies (56 atoms, 4 k-points, bands at 2 k-points): 5.5 min on 32 vCPUs (AMD EPYC).", "Our DFT code, r²SCAN single point with band energies (56 atoms, 3×3×3 k-mesh, bands at 4 k-points): 27 s on 16 vCPUs (AMD EPYC).", "Our DFT code, r²SCAN DFPT Γ-point phonons, permittivity and Born charges with their ground state (56 atoms, 3×3×3 k-mesh, further k-points of its own for the field's response): 13 min on 16 vCPUs (AMD EPYC).", "Our DFT code, r²SCAN DFPT Γ-point phonons with their ground state (56 atoms, 5×5×5 k-mesh): 32 min on 16 vCPUs (AMD EPYC).", "pydefect, finite-size charge corrections, 19 runs: 2 to 3 s each on 4 vCPUs, summing to 41 s.", "Its runs, timed or not, include those on the perfect crystal, and the semilocal search for the defect's structures."]}}